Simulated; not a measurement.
{"formula": "RbBa2MnCl8", "space_group": "P-1", "property": "magnetic ground state among collinear orders", "method": {"name": "r²SCAN+U+rVV10 (U = 1.7 eV on Mn)", "program": "dft", "known_error": "On oxides and halides with a U in our tests, it told rightly whether a magnet has a net moment or is an antiferromagnet in 158 of 184, missed measured ordered moments by 0.3 μB on average, and gave an order to 10 of 11 that really have none. Its competing phases and elements may have used any of our builds. Put on one zero, their energies agreed within 0.13 meV per atom in nine of ten, but about one magnetic run in fifty ended in another state."}, "notes": ["The moments are spins alone, and a site's is that within a sphere whose radius is about 0.4 of its atom's shortest bond.", "A label such as Cl1 counts that element's sites, in the structure's order.", "In our tests on five chlorides and bromides, the gap in r²SCAN with a U was up to 1.5 eV too narrow."], "caution": "Some of these results are doubtful; see the notes after them.", "values": {"magnetic_order": "ferromagnetic", "kind_of_order_is_decided_in_this_method": false, "net_moment_μB_per_formula_unit": 4.0, "magnetisation_T": 0.13, "site_moments_μB": {"Mn": 3.78, "Cl1": -0.04, "Cl3": -0.05}, "list_of_orders": [{"order": "spins opposed in none of the Mn–Mn pairs at 6.40 Å, all at 6.75 Å and all at 8.68 Å", "energy_meV_per_magnetic_atom": -0.2}, {"order": "spins opposed in none of the Mn–Mn pairs at 6.40 Å, all at 6.75 Å and none at 8.68 Å", "energy_meV_per_magnetic_atom": 0.0}, {"order": "parallel spins", "energy_meV_per_magnetic_atom": 0}, {"order": "spins opposed in none of the Mn–Mn pairs at 6.40 Å, none at 6.75 Å and all at 8.68 Å", "energy_meV_per_magnetic_atom": 0.2}, {"order": "spins opposed in all of the Mn–Mn pairs at 6.40 Å, none at 6.75 Å and none at 8.68 Å", "energy_meV_per_magnetic_atom": 0.7}]}, "structure": {"cell": {"a": 6.396, "b": 6.748, "c": 8.682, "alpha": 108.19, "beta": 92.52, "gamma": 96.84}, "sites": [["Rb", "1a", 0, 0, 0], ["Ba", "2i", 0.4767, 0.6266, 0.2832], ["Mn", "1b", 0, 0, 0.5], ["Cl", "2i", 0.0093, 0.2825, 0.7413], ["Cl", "2i", 0.2405, 0.2579, 0.3845], ["Cl", "2i", 0.285, 0.8997, 0.6095], ["Cl", "2i", 0.4156, 0.7407, 0.9804]], "relaxed_in": "r²SCAN+U+rVV10 (U = 1.7 eV on Mn)", "starting_structure": "a calculated one from the Alexandria database"}, "ground_state": {"method": "r²SCAN+U+rVV10", "program": "dft", "energy_above_hull_meV_per_atom": 70}, "notes_on_the_results": {"notes": ["By their coarse meshes of k-points, the list's energies can be several meV off.", "The lowest orders that were compared lie within 1 meV per magnetic atom of each other, so in this method the crystal would order only below about 10 K, if at all, unless other pairs of spins couple more strongly.", "The magnetic order is undecided, since the lowest states are too close to rank with confidence. One of them has opposed spins and no net moment, and the values are for another.", "No state is clearly lower than this one, of those found from eight collinear starts. The list's distances and energies, per Mn, are from rougher runs with fewer k-points, on the structure relaxed from parallel spins. With the full k-points, and relaxed only where that promised a gain, the best other state lies 0.2 meV per Mn lower. That is so slight that parallel spins are shown by convention. In the rougher runs, an opposed order at +0.8 meV per Mn has a gap in r²SCAN+U+rVV10 that is 0.06 eV wider than parallel spins'. The list leaves out further states, from +0.7 up.", "The electrons with a U may settle in several states, and this is the lowest that a search found in this cell."]}}